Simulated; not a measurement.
{"film": "amorphous Ga–Zn oxide (Ga:Zn = 1:1)", "defect": "one added H", "series": "Added H atoms in amorphous Ga–Zn oxide (Ga:Zn = 1:1), from site to site", "method": "Plane-wave PAW DFT in our DFT code, at the one k-point (¼, ¼, ¼) and at the film's own fixed lattice. r²SCAN found the structures, with the middle of a smooth cutoff at 330 eV in the searches and then at 540 eV. HSE06, DD-PBE0 and HISS are single points at those structures, at 510 eV. DD-PBE0 has 1/ε∞ = 0.306 of exact exchange, by the film's calculated ε∞, and HISS is a double range-separated hybrid. An even number of electrons was relaxed without spin, and then tested for a lower magnetic state in r²SCAN, but in the hybrids only at saddles with a narrow gap. \"HSE06, relaxed\" is no single point, but has each structure converged again in HSE06. At each charge DFT relaxed starting structures about the site, and for a full shell that stayed there a learned potential proposed more. The lowest form at the site was taken, which needn't be the lowest in the cell. Where hops were searched, it then settled, step by step, into any lower minimum that it reaches with its electrons kept, either over less than 0.2 eV or, if that minimum is no hop away, by a way no higher than its lowest hop. Values are for the settled form unless they say otherwise. H was searched throughout one sphere, of radius 3.5 Å about an O, so its forms lie at different places. At +1 it's a hydroxyl. At −1 it was searched as H⁻ on metal, and separately as a hydroxyl beside two electrons that metals trap within 4.2 Å of the H, and a level takes the lower of those in each method unless it says otherwise. That second search mostly began by drawing two metals together as the O between them made way. It had no learned potential, hops or settling, so how fast its form arises is unknown, and charge 0 wasn't started from it. A hop moves an O or H by over 1.5 Å to another site, or changes what an H is bonded to. It keeps any trapped electrons at every minimum and saddle on its way, and in r²SCAN has a barrier back of at least 0.15 eV. Its barrier is r²SCAN's highest saddle over the start, with no zero-point energy or correction for images. Where it has several, those within 0.1 eV of that one were tested too, and some lower ones, as where its prefactor is large. Its rate adds the waiting time over any of them that lengthens the wait by a quarter or more in some method. An untested one may still be the slowest. A rate is along that one way, and counts no time in any minimum but the start. A hop's end may fall further. A single hop may be undone, so these aren't the activation energies of diffusion. Climbing-image nudged elastic bands (NEBs) ran towards the likeliest neighbouring minima. A saddle was sought at each hump, and any that converged was relaxed down both sides, until saddles, or NEBs with no hump, joined the two ends, or a few rounds had run. The lowest hops found are given, with each sort of end in turn. Rates are from harmonic transition-state theory with quantum modes and no thermal expansion, times Skodje and Truhlar's tunnelling factor for a parabolic barrier. A prefactor is one saddle's rate divided by exp(−barrier/kT), so it includes the zero-point energy, which the barrier leaves out. Every method's rate has r²SCAN's prefactor, in which any other mode within 15 cm⁻¹ of zero counts as 15. The modes are the whole cell's, at the lower cutoff. Structures and charges are r²SCAN's. In, Ga and Zn count as bonded to O within 2.65, 2.35 and 2.5 Å, and to H within 2.45, 2.2 and 2.25. A bond to O is broken or made if it passes that by 0.15 Å on both sides. Coordinates are in Å from the O, the vacant site, the H or the middle of two H.", "film's_making": "The film is modelled by 8 cubic, periodic and stoichiometric cells of 162 atoms, with no surface and no hydrogen of their own. A learned potential cooled each from a melt, at 10 K/ps from 1,900 to 700 K, at no pressure. r²SCAN relaxed the cells to zero pressure, though a cube keeps a shear stress of about 1 GPa, and aged them: it put a vacancy (neutral, and +2) or a proton at each O, or a hydride beside each metal atom, relaxed, undid that and relaxed again, and kept any form that was over 0.04 eV lower with no O–O or metal–metal bond. A wider search can still find lower ones. A sputtered or ALD film isn't made so, and its structure may differ.", "known_errors": "At 34 sites r²SCAN's search was repeated with twice the effort and another seed. Of their 50 lowest barriers, 37 stayed within 0.05 eV. The rest moved by a median of 24%, and three several-fold, mostly as the defect began in another form. At the full cutoff and with opposite finite differences, 12 hops' r²SCAN prefactors moved by 0.08 of a decade (root mean square; 20%), but the harmonic approximation itself wasn't tested. Converged again in cells eight times as large, in r²SCAN at the lower cutoff, 61 barriers moved by 0.10 eV (root mean square; 12% of their mean), and most where the defect rearranges the film widely. Nine more had saddles whose filled level lay over r²SCAN's conduction edge or within 0.3 eV of it, and at least four of those ionised. Even with their electrons kept at the defect, the nine fell by 25% on average (17% in HSE06 at those structures), and two by over 75%. At the same structures, 31 r²SCAN barriers differed in VASP by 0.05 eV (root mean square; 6%). Against the RPA at the same structures, 36 barriers of defects with H were on average 12% lower in r²SCAN, and 7 to 8% in HSE06 and DD-PBE0, while HISS's scattered by 12%. For 24 of bare vacancies, the root mean square difference was 5% in HSE06 and DD-PBE0, 10% in r²SCAN and 14% in HISS. ", "lab_check": "We found no measurement of single hops in a film, or of H⁻'s, so only H⁺'s long-range diffusion was tested. For H⁺ in crystalline In₂O₃, HSE06's diffusivity at 450 °C was 6 times the measured one, within our bar of 30 times, but its activation energy was 44% (0.21 eV) too high, which misses our bar of 25%. In amorphous InGaZnO₄, HSE06's diffusivity (a geometric mean of eight cells) was off from four measured ones by a factor of 12 (from the logarithms' root mean square), within the bar of 30, being about 12 times too low at 100 °C and 19 times too high at 400. Its activation energy was 54% (0.44 eV) over the slope through those four, which misses the bar of 25%, and the other methods' were 46 to 68% over. The search was widened after the first comparison, in which HSE06 had a factor of 14 and 61%. The four are from one study, by way of a later paper's figure, of films rich in H whose ratio we took to be 1:1:1, and don't lie on one line: deuterium's slope up to 200 °C is 0.89 eV, and H's from 300 °C is 1.29. In crystalline ZnO, where we set no bar as measured slopes disagree, HSE06's diffusivity at 300 °C was about 85 times two measured ones, which traps may lower. Models of films' anneals and transistors' drift that were built on like calculations have missed their tests against measurements.", "cell": {"atoms": "Ga36 Zn36 O90", "side_Å": 12.65, "film's_density_g/cm³": 5.17}, "site": "cell 8, site 161, an O that was chosen at random, apart from its cell's others, but its defect then led to a lower form of the cell, in which it needn't be a typical one", "charges": [{"charge": "+1", "start": {"hydrogen_is": "a hydroxyl", "hydrogen": [{"nearest_O_Å": 0.999, "next_O_Å": 1.65, "between_those_O_Å": 2.64, "nearest_O's_metals": "Ga at 1.89 Å (4 O), Ga at 2.15 Å (5 O)", "Bader_charge_e": 0.62}]}, "search": "16 relaxations at neighbouring places, 36 NEBs and 33 saddles", "hops": [{"hop": "the proton moves to another O", "saddles_on_the_way": 1, "H_moves_Å": [3.04], "film's_change": {"furthest_move": "Zn by 0.69 Å", "move_over_0.5_Å": "1 Zn, 2 O and 2 Ga", "bonds_broken": "2 Ga–O and 1 Zn–O", "bonds_made": "1 Ga–O and 1 Zn–O"}, "saddle": {"its_unstable_mode_moves_most": "H", "hydrogen": [{"nearest_O_Å": 1.155, "next_O_Å": 1.29, "between_those_O_Å": 2.39, "nearest_O's_metals": "Ga at 1.88 Å (4 O), Ga at 1.89 Å (4 O)", "Bader_charge_e": 0.61}], "atoms_within_3.5_Å_of_the_moving_H_xyz": "H 0.00 0.00 0.00; O -0.79 0.78 0.30; O 0.80 -0.99 0.17; Ga 0.22 0.97 1.86; Ga -0.54 -2.18 -0.31; Ga -2.51 0.22 -0.23; O 1.37 1.54 -1.71; O 1.93 1.53 1.26; O -2.28 -1.59 -0.65; O -0.44 -0.38 2.96; Ga 2.69 1.38 -0.43; Zn 2.42 -1.92 -0.44; O -0.01 -2.63 -1.99; Zn 0.11 2.92 -1.58; O -0.55 -3.17 1.23; Ga 0.11 -2.22 2.68", "imaginary_wavenumber_cm⁻¹": 617}, "end": {"hydrogen_is": "a hydroxyl", "hydrogen": [{"nearest_O_Å": 0.977, "next_O_Å": 2.02, "between_those_O_Å": 2.96, "nearest_O's_metals": "Ga at 1.90 Å (4 O), Zn at 2.03 Å (4 O)", "Bader_charge_e": 0.6}]}, "end_over_the_start_eV": {"r²SCAN": 0.78, "HSE06": 0.82, "DD-PBE0": 0.84, "HISS": 0.87, "HSE06, relaxed": 0.81}, "barrier_eV": {"r²SCAN": 1.23, "HSE06": 1.26, "DD-PBE0": 1.31, "HISS": 1.39, "HSE06, relaxed": 1.26}, "barrier's_range_across_methods": {"eV": 0.16, "percent_of_their_mean": 13}, "zero-point_change_eV": -0.12, "rates": {"100 °C": {"prefactor_THz": 770.0, "log10_of_the_rate_per_second": {"r²SCAN": -1.7, "HSE06": -2.2, "DD-PBE0": -2.8, "HISS": -3.9, "HSE06, relaxed": -2.2}, "range_in_decades": 2.2, "H's_rate_over_D's": 3.3}, "250 °C": {"prefactor_THz": 280.0, "log10_of_the_rate_per_second": {"r²SCAN": 2.6, "HSE06": 2.3, "DD-PBE0": 1.9, "HISS": 1.1, "HSE06, relaxed": 2.3}, "range_in_decades": 1.6, "H's_rate_over_D's": 2.4}, "400 °C": {"prefactor_THz": 170.0, "log10_of_the_rate_per_second": {"r²SCAN": 5.0, "HSE06": 4.8, "DD-PBE0": 4.4, "HISS": 3.8, "HSE06, relaxed": 4.8}, "range_in_decades": 1.2, "H's_rate_over_D's": 2.0}}}, {"hop": "the proton moves to another O", "saddles_on_the_way": 3, "H_moves_Å": [4.16], "film's_change": {"furthest_move": "Ga by 0.46 Å", "bonds_broken": "1 Ga–O", "bonds_made": "1 Zn–O"}, "saddle": {"its_unstable_mode_moves_most": "H", "hydrogen": [{"nearest_O_Å": 1.22, "next_O_Å": 1.27, "between_those_O_Å": 2.49, "nearest_O's_metals": "Ga at 1.91 Å (4 O), Ga at 1.96 Å (4 O), Zn at 2.29 Å (4 O)", "Bader_charge_e": 0.62}], "atoms_within_3.5_Å_of_the_moving_H_xyz": "H 0.00 0.00 0.00; O 0.54 -1.06 -0.28; O -0.51 1.12 0.31; Zn 1.16 1.67 1.00; Zn -1.58 -1.61 -0.91; Ga -1.25 1.91 -1.25; Ga 0.81 -2.21 1.22; O -2.56 -0.76 0.54; Ga 1.72 -1.08 -1.85; O -0.30 1.13 -2.55; O 2.58 0.50 -1.71; O -0.59 -2.07 2.43; Zn -1.57 2.24 1.81; Zn -2.20 -0.72 2.48; O 2.07 -1.47 2.35", "imaginary_wavenumber_cm⁻¹": 1020}, "end": {"hydrogen_is": "a hydroxyl", "hydrogen": [{"nearest_O_Å": 1.046, "next_O_Å": 1.45, "between_those_O_Å": 2.49, "nearest_O's_metals": "Ga at 1.91 Å (4 O), Zn at 1.96 Å (5 O), Zn at 2.08 Å (4 O)", "Bader_charge_e": 0.63}]}, "end_over_the_start_eV": {"r²SCAN": 0.2, "HSE06": 0.19, "DD-PBE0": 0.18, "HISS": 0.17, "HSE06, relaxed": 0.18}, "barrier_eV": {"r²SCAN": 1.24, "HSE06": 1.34, "DD-PBE0": 1.41, "HISS": 1.5, "HSE06, relaxed": 1.34}, "barrier's_range_across_methods": {"eV": 0.26, "percent_of_their_mean": 19}, "zero-point_change_eV": -0.14, "other_saddles_that_slow_it": [{"over_r²SCAN's_highest_eV": {"r²SCAN": -0.16, "HSE06": -0.16, "DD-PBE0": -0.19, "HISS": -0.22}, "imaginary_wavenumber_cm⁻¹": 176, "zero-point_change_eV": -0.02, "prefactor_THz": {"100 °C": 3.8, "250 °C": 3.9, "400 °C": 4.1}}], "rates": {"100 °C": {"prefactor_THz": 820.0, "log10_of_the_rate_per_second": {"r²SCAN": -2.2, "HSE06": -3.6, "DD-PBE0": -4.3, "HISS": -5.5, "HSE06, relaxed": -3.6}, "range_in_decades": 3.2, "H's_rate_over_D's": 2.3}, "250 °C": {"prefactor_THz": 220.0, "log10_of_the_rate_per_second": {"r²SCAN": 2.0, "HSE06": 1.0, "DD-PBE0": 0.5, "HISS": -0.3, "HSE06, relaxed": 1.0}, "range_in_decades": 2.3, "H's_rate_over_D's": 1.7}, "400 °C": {"prefactor_THz": 110.0, "log10_of_the_rate_per_second": {"r²SCAN": 4.3, "HSE06": 3.6, "DD-PBE0": 3.2, "HISS": 2.6, "HSE06, relaxed": 3.6}, "range_in_decades": 1.7, "H's_rate_over_D's": 1.5}}, "notes": ["Its rates, and H's over D's (in r²SCAN), count the other saddle given too, while the barrier and the prefactor beside them are those of r²SCAN's highest alone. A height over it is from single points at both saddles, as the search left them, with spin tested only at a narrow gap. Relaxed HSE06 takes HSE06's."]}, {"hop": "the proton moves to another O", "saddles_on_the_way": 1, "H_moves_Å": [3.23], "film's_change": {"furthest_move": "Zn by 0.63 Å", "move_over_0.5_Å": "1 Zn, 1 Ga and 1 O", "bonds_broken": "1 Ga–O and 1 Zn–O", "bonds_made": "1 Zn–O"}, "saddle": {"its_unstable_mode_moves_most": "H", "hydrogen": [{"nearest_O_Å": 1.19, "next_O_Å": 1.27, "between_those_O_Å": 2.34, "nearest_O's_metals": "Ga at 1.98 Å (4 O), Ga at 1.98 Å (4 O), Ga at 2.12 Å (4 O)", "Bader_charge_e": 0.61}], "atoms_within_3.5_Å_of_the_moving_H_xyz": "H 0.00 0.00 0.00; O 0.74 -0.45 0.81; O -0.06 0.75 -1.03; Ga 1.76 0.55 -0.75; Ga -0.16 -0.10 2.54; O -1.81 0.15 1.91; Ga -1.43 0.27 -2.24; Zn -2.24 1.47 0.60; Ga 1.41 -2.31 0.71; O 2.17 -0.91 -1.76; O -2.79 0.49 -1.05; Ga 0.76 -2.00 -2.29; O -1.00 -1.50 -2.65; O -0.95 2.99 0.97; O 0.76 -3.10 -0.82", "imaginary_wavenumber_cm⁻¹": 1005}, "end": {"hydrogen_is": "a hydroxyl", "hydrogen": [{"nearest_O_Å": 0.978, "next_O_Å": 2.22, "between_those_O_Å": 2.69, "nearest_O's_metals": "Ga at 2.08 Å (4 O), Ga at 2.08 Å (4 O), Ga at 2.15 Å (4 O)", "Bader_charge_e": 0.6}]}, "end_over_the_start_eV": {"r²SCAN": 0.99, "HSE06": 1.03, "DD-PBE0": 1.04, "HISS": 1.07, "HSE06, relaxed": 1.03}, "barrier_eV": {"r²SCAN": 1.24, "HSE06": 1.28, "DD-PBE0": 1.31, "HISS": 1.37, "HSE06, relaxed": 1.28}, "barrier's_range_across_methods": {"eV": 0.13, "percent_of_their_mean": 10}, "zero-point_change_eV": -0.11, "rates": {"100 °C": {"prefactor_THz": 830.0, "log10_of_the_rate_per_second": {"r²SCAN": -1.8, "HSE06": -2.3, "DD-PBE0": -2.8, "HISS": -3.6, "HSE06, relaxed": -2.3}, "range_in_decades": 1.8, "H's_rate_over_D's": 4.2}, "250 °C": {"prefactor_THz": 270.0, "log10_of_the_rate_per_second": {"r²SCAN": 2.5, "HSE06": 2.1, "DD-PBE0": 1.8, "HISS": 1.2, "HSE06, relaxed": 2.1}, "range_in_decades": 1.3, "H's_rate_over_D's": 2.7}, "400 °C": {"prefactor_THz": 160.0, "log10_of_the_rate_per_second": {"r²SCAN": 4.9, "HSE06": 4.6, "DD-PBE0": 4.4, "HISS": 3.9, "HSE06, relaxed": 4.6}, "range_in_decades": 1.0, "H's_rate_over_D's": 2.2}}}]}, {"charge": "−1", "start": {"hydrogen_is": "H on metal", "hydrogen": [{"nearest_O_Å": 2.284, "its_metals": "Ga at 1.55 Å (4 O), Zn at 2.11 Å (4 O)", "Bader_charge_e": -0.41}]}, "search": "22 relaxations at neighbouring places, 26 NEBs and 31 saddles", "ionising": "It can give electrons to the conduction band, as it becomes a hydroxyl. In r²SCAN the lowest such way found has its top 1.49 eV over the start. That is only an upper bound, and has no rate, since the band lies well over its true edge at this k-point.", "hops": [{"hop": "H moves among the metals", "saddles_on_the_way": 5, "at_the_highest": "a rearrangement on the way", "H_moves_Å": [2.46], "film's_change": {"furthest_move": "O by 1.50 Å", "move_over_0.5_Å": "4 O, 2 Zn and 1 Ga", "bonds_broken": "2 Ga–O and 2 Zn–O", "bonds_made": "2 Zn–O"}, "saddle": {"its_unstable_mode_moves_most": "O", "hydrogen": [{"nearest_O_Å": 2.304, "its_metals": "Ga at 1.54 Å (4 O), Ga at 2.12 Å (4 O)", "Bader_charge_e": -0.41}], "moving_O's_metals": "Ga at 1.83 Å (4 O), Ga at 1.84 Å (5 O)", "atoms_within_3.5_Å_of_the_moving_O_xyz": "O 0.00 0.00 0.00; Ga 1.41 -0.17 1.15; Ga -1.55 -0.62 -0.77; Ga 0.86 -2.54 -0.48; O -1.52 0.69 -2.20; O 2.28 -1.55 0.15; O -0.94 -2.43 -0.91; O -2.75 -0.23 0.66; H 1.47 0.85 2.30; O 0.67 -1.45 2.52; Zn -1.86 0.69 2.23; O 0.48 3.00 -0.51; Zn -1.14 2.55 -1.40; Zn 1.62 2.36 -1.90", "imaginary_wavenumber_cm⁻¹": 106}, "end": {"hydrogen_is": "H on metal", "hydrogen": [{"nearest_O_Å": 2.359, "its_metals": "Ga at 1.60 Å (4 O), Zn at 1.83 Å (4 O)", "Bader_charge_e": -0.42}]}, "end_over_the_start_eV": {"r²SCAN": 0.31, "HSE06": 0.31, "DD-PBE0": 0.29, "HISS": 0.18, "HSE06, relaxed": 0.31}, "barrier_eV": {"r²SCAN": 0.6, "HSE06": 0.61, "DD-PBE0": 0.6, "HISS": 0.54, "HSE06, relaxed": 0.61}, "barrier's_range_across_methods": {"eV": 0.07, "percent_of_their_mean": 11}, "zero-point_change_eV": 0.01, "rates": {"100 °C": {"prefactor_THz": 9.9, "log10_of_the_rate_per_second": {"r²SCAN": 4.9, "HSE06": 4.8, "DD-PBE0": 4.9, "HISS": 5.7, "HSE06, relaxed": 4.8}, "range_in_decades": 0.9, "H's_rate_over_D's": 1.0}, "250 °C": {"prefactor_THz": 12.0, "log10_of_the_rate_per_second": {"r²SCAN": 7.3, "HSE06": 7.2, "DD-PBE0": 7.3, "HISS": 7.9, "HSE06, relaxed": 7.2}, "range_in_decades": 0.6, "H's_rate_over_D's": 1.0}, "400 °C": {"prefactor_THz": 12.0, "log10_of_the_rate_per_second": {"r²SCAN": 8.6, "HSE06": 8.6, "DD-PBE0": 8.6, "HISS": 9.0, "HSE06, relaxed": 8.6}, "range_in_decades": 0.5, "H's_rate_over_D's": 1.0}}}, {"hop": "H moves among the metals", "saddles_on_the_way": 1, "H_moves_Å": [2.65], "film's_change": {"furthest_move": "Zn by 0.68 Å", "move_over_0.5_Å": "1 Zn"}, "saddle": {"its_unstable_mode_moves_most": "H", "hydrogen": [{"nearest_O_Å": 2.365, "its_metals": "Zn at 1.65 Å (4 O)", "Bader_charge_e": -0.45}], "atoms_within_3.5_Å_of_the_moving_H_xyz": "H 0.00 0.00 0.00; Zn -1.16 -0.32 1.13; O 0.84 -1.75 -1.35; O -0.19 1.46 1.94; Zn -0.68 1.24 -1.99; Ga 2.06 -1.33 -0.01; Zn 1.02 2.20 0.51; O 1.02 1.85 -1.41; O -2.18 -1.45 -0.40; Ga -1.10 -1.96 -1.86; O 1.54 -2.17 1.61; O -0.96 -0.45 -3.07; O -1.12 -1.58 2.62; O -2.95 0.70 1.44; O 2.39 1.58 1.81", "imaginary_wavenumber_cm⁻¹": 438}, "end": {"hydrogen_is": "H on metal", "hydrogen": [{"nearest_O_Å": 2.327, "its_metals": "Zn at 1.61 Å (3 O), Zn at 1.77 Å (4 O)", "Bader_charge_e": -0.45}]}, "end_over_the_start_eV": {"r²SCAN": 0.25, "HSE06": 0.27, "DD-PBE0": 0.26, "HISS": 0.25, "HSE06, relaxed": 0.27}, "barrier_eV": {"r²SCAN": 0.78, "HSE06": 0.81, "DD-PBE0": 0.83, "HISS": 0.88, "HSE06, relaxed": 0.81}, "barrier's_range_across_methods": {"eV": 0.1, "percent_of_their_mean": 12}, "zero-point_change_eV": -0.06, "rates": {"100 °C": {"prefactor_THz": 30.0, "log10_of_the_rate_per_second": {"r²SCAN": 3.0, "HSE06": 2.5, "DD-PBE0": 2.2, "HISS": 1.6, "HSE06, relaxed": 2.5}, "range_in_decades": 1.4, "H's_rate_over_D's": 2.0}, "250 °C": {"prefactor_THz": 20.0, "log10_of_the_rate_per_second": {"r²SCAN": 5.8, "HSE06": 5.4, "DD-PBE0": 5.3, "HISS": 4.8, "HSE06, relaxed": 5.4}, "range_in_decades": 1.0, "H's_rate_over_D's": 1.7}, "400 °C": {"prefactor_THz": 16.0, "log10_of_the_rate_per_second": {"r²SCAN": 7.4, "HSE06": 7.1, "DD-PBE0": 7.0, "HISS": 6.6, "HSE06, relaxed": 7.1}, "range_in_decades": 0.8, "H's_rate_over_D's": 1.6}}}]}], "note_on_the_runs": "A run of rough relaxations has up to four, with the time of all and the steps of the longest.", "run_times": ["rough r²SCAN relaxations of a search, in our DFT code, 15 runs (163 atoms): 214 to 1,451 s each on 4 vCPUs (AMD EPYC, Intel Xeon).", "rough r²SCAN bands, with their saddles and descents, in our DFT code, 53 runs (163 atoms): 323 to 7,965 s each on 4 vCPUs (AMD EPYC, Intel Xeon).", "r²SCAN saddle search and single point, in our DFT code, 6 runs (163 atoms): 218 to 627 s each on 8 vCPUs (AMD EPYC, Intel Xeon).", "single points in HSE06, DD-PBE0, HISS, with the search for lower states, in our DFT code, 10 runs (163 atoms): 38 to 64 s each on one H100.", "HSE06 saddle search and single point, in our DFT code, 5 runs (163 atoms): 24 to 38 s each on one H100.", "r²SCAN relaxation and single point, in our DFT code, 5 runs (163 atoms): 135 to 448 s each on 8 vCPUs (AMD EPYC, Intel Xeon).", "HSE06 relaxation and single point, in our DFT code, 5 runs (163 atoms): 25 to 33 s each on one H100.", "the whole cell's rough r²SCAN force constants, by finite differences, in our DFT code, 9 runs (163 atoms): 157 to 179 s each on one H100.", "rough r²SCAN bands, with their saddles and descents, in our DFT code, 26 runs (163 atoms): 258 to 3,995 s each on 8 vCPUs (AMD EPYC, Intel Xeon).", "single points in r²SCAN, HSE06, DD-PBE0, HISS, with the search for lower states, in our DFT code, 3 runs (163 atoms): 41 to 45 s each on one H100."]}